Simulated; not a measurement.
{"formula": "SrAg2SnSe2S2", "space_group": "C2", "property": "band gap under pressure", "method": {"name": "r²SCAN+rVV10, from cells of slightly less and more volume with the shape and atoms relaxed, at 0 K", "program": "dft", "known_error": "In our tests of r²SCAN on nine mostly stiff crystals without moments, the gap's dE/d ln V was on average 1.0 eV from the measured one and its dE/dP 7 meV per GPa, though a soft crystal's error per GPa can be many times that."}, "notes": ["The slopes leave out spin–orbit coupling, which can change them.", "The remaining notes are on the crystal's structure and ground state.", "r²SCAN+rVV10 puts Cu's and Ag's filled d levels too high, so such a compound's gap is typically 0.6 to 1.1 eV too narrow, and can close."], "values": {"gap_slope_with_pressure_meV_per_GPa": -42.7, "gap_slope_with_log_volume_eV": 1.74, "least_direct_gap_slope_with_log_volume_eV": 1.46, "hydrostatic_bulk_modulus_GPa": 40.9}, "structure": {"cell": {"a": 10.554, "b": 7.187, "c": 7.034, "beta": 131.59}, "sites": [["Ag", "4c", 0.1876, 0, 0.1737], ["Sr", "2a", 0, 0.4975, 0], ["Sn", "2b", 0, 0.0155, 0.5], ["Se", "4c", 0.1779, 0.803, 0.4721], ["S", "4c", 0.1775, 0.2027, 0.8786]], "relaxed_in": "r²SCAN+rVV10", "starting_structure": "a calculated one from the Open Quantum Materials Database"}, "ground_state": {"method": "r²SCAN+rVV10", "program": "dft", "energy_above_hull_meV_per_atom": 25, "band_gap_eV": 0.31, "band_gap_with_spin_orbit_eV": 0.31, "magnetic_order": "none"}, "notes_on_the_results": {"notes": ["With 1% less and more volume (steps of 0.01 in ln V), and the shape and atoms relaxed, the pressure changes by +0.42 and −0.39 GPa, which is a bulk modulus of 40.9 GPa. Each 1% of volume changes a by 0.33%, b by 0.46% and c by 0.06%, and the angles too.", "The r²SCAN+rVV10 gap changes by −16 meV when squeezed and by +19 meV when stretched, so dE/d ln V is 1.74 eV and dE/dP is −42.7 meV per GPa.", "The least direct gap changes by −14 meV when squeezed and by +16 meV when stretched, so its dE/d ln V is 1.46 eV and its dE/dP is −35.6 meV per GPa."]}, "run_times": {"this_property": ["r²SCAN+rVV10 relaxation in a fixed cell, 9 runs (8 atoms, 192 k-points): from 10 s (3 steps) to 38 s (5 steps) on 16 vCPUs, summing to 3.2 min.", "r²SCAN+rVV10 single point with band energies, 3 runs (8 atoms, 108 k-points, bands at 59 k-points): 9 to 17 s each on 16 vCPUs, summing to 36 s.", "Together these used 61 vCPU-minutes."]}}